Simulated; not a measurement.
{"formula": "NbVO5", "space_group": "Pnma", "property": "band gap under pressure", "method": {"name": "r²SCAN, from cells of slightly less and more volume with the shape and atoms relaxed, at 0 K", "program": "dft", "known_error": "In our tests of r²SCAN on nine mostly stiff crystals without moments, the gap's dE/d ln V was on average 1.0 eV from the measured one and its dE/dP 7 meV per GPa, though a soft crystal's error per GPa can be many times that."}, "notes": ["The remaining notes are on the crystal's structure and ground state.", "In our tests on thirteen oxides of pentavalent V, the gap in r²SCAN was from 13% narrower than the measured one to 30% wider, and more often wider."], "caution": "Some of these results are doubtful; see the notes after them.", "structure": {"cell": {"a": 11.902, "b": 5.557, "c": 6.981}, "sites": [["Nb", "4c", 0.0588, 0.25, 0.1564], ["V", "4c", 0.346, 0.25, 0.9706], ["O", "4a", 0, 0, 0], ["O", "4c", 0.2045, 0.25, 0.0285], ["O", "4c", 0.4233, 0.25, 0.1776], ["O", "8d", 0.1237, 0.5011, 0.3426]], "relaxed_in": "r²SCAN", "starting_structure": "a calculated one from the Materials Cloud three-dimensional crystals database, as copied in the data set Massive Atomic Diversity"}, "values": {"gap_slope_with_pressure_meV_per_GPa": null, "gap_slope_with_log_volume_eV": null, "least_direct_gap_slope_with_log_volume_eV": null, "hydrostatic_bulk_modulus_GPa": 115}, "ground_state": {"method": "r²SCAN", "program": "dft", "energy_above_hull_meV_per_atom": 0, "band_gap_eV": 2.34, "magnetic_order": "none"}, "notes_on_the_results": {"notes": ["With 2% less and more volume (steps of 0.02 in ln V), and the shape and atoms relaxed, the pressure changes by +2.27 and −2.33 GPa, which is a bulk modulus of 115 GPa. Each 1% of volume changes a by 0.29%, b by 0.28% and c by 0.42%.", "The r²SCAN gap changes by +10 meV when squeezed and by −59 meV when stretched. Those make no single slope. The squeezed side alone gives a dE/d ln V of −0.50 eV and the stretched side −2.95, and neither counts as a result.", "The least direct gap changes by −7 meV when squeezed and by −41 meV when stretched. Those make no single slope. The squeezed side alone gives a dE/d ln V of 0.34 eV and the stretched side −2.06, and neither counts as a result."]}, "run_times": {"this_property": ["r²SCAN relaxation in a fixed cell, 8 runs (28 atoms, 80 k-points): from 28 s (3 steps) to 79 s (6 steps) on 16 vCPUs (AMD EPYC), summing to 6.7 min.", "r²SCAN single point with band energies, 3 runs (28 atoms, 24 k-points, bands at 28 k-points): 7 to 13 s each on 16 vCPUs (AMD EPYC), summing to 28 s.", "Together these used 1.9 vCPU-hours."]}}